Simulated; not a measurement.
{"formula": "PbThCl14", "space_group": "P1", "property": "relaxed structure and formation energy", "method": {"name": "r²SCAN+rVV10", "program": "our DFT code", "known_error": "On crystals of molecules or chains in our tests, it missed measured formation enthalpies by 0.07 eV per atom and volumes by 3% on average. Its competing phases and elements may have used any of our builds. Put on one zero, their energies agreed within 0.13 meV per atom in nine of ten, but about one magnetic run in fifty ended in another state."}, "notes": ["The values with spin–orbit coupling rest on a further run, with no atom moved. All the others leave it out. In our tests on ThN and ThTe, the coupling raised the formation energy by 0.01 eV per atom in our DFT code, but by 0.06 and 0.03 in VASP.", "The hull is built from a list of measured and predicted phases of these elements, in the same method. Most of those were relaxed by a learned potential and then loosely by DFT, which in a few left the potential's cell as it was.", "In our tests the cohesive energies of Th to Cm missed by up to 1 eV per atom.", "Without spin–orbit coupling, which lowers free atoms of Tl, Pb, Bi and Po, the cohesive energy is too high.", "A label such as Cl1 counts that element's sites, in the structure's order.", "The formation energy is relative to fcc Pb, fcc Th and Cl₂ molecules.", "Our list of phases has no other structure of this formula, so none was compared.", "DFT overbinds the Cl₃⁻ ion. In our test of the free ion, Cl⁻ and Cl₂ bind by 1.07 eV in CCSD(T), but by 1.50 in r²SCAN and 1.29 in HSE06. So a crystal that holds it can seem more stable than it is, by about that difference for each ion. In our tests on three salts of Br₃⁻ and I₃⁻, which are measured from the solid halogens, r²SCAN and HSE06 differed by under 0.1 eV, against 0.6 to 0.7 for those of F₃⁻.", "Thorium has no stable isotope, so this crystal is radioactive.", "The gap of a halide in r²SCAN+rVV10 is typically 25 to 35% too narrow, by our tests."], "caution": "Some of these results are doubtful; see the notes after them.", "values": {"formation_energy_eV_per_atom": -1.079, "energy_above_hull_meV_per_atom": 108, "cohesive_energy_eV_per_atom": 2.82, "band_gap_eV": 1.48, "gap_is_direct": false, "least_direct_gap_eV": 1.53, "density_g_per_cm3": 3.34, "volume_Å3_per_atom": 29.09, "magnetic_order": "none", "formation_energy_with_spin_orbit_eV_per_atom": -1.066, "band_gap_with_spin_orbit_eV": 1.48, "least_direct_gap_with_spin_orbit_eV": 1.54, "dimensions_of_bonding": 1, "is_polar": true, "nearest_neighbours_Å": {"Cl–Cl": 2.0, "Pb–Cl": 2.4, "Th–Cl": 2.59}, "neighbours": {"Pb": "5 Cl at 2.40 to 2.78 Å", "Th": "8 Cl at 2.59 to 3.15 Å", "Cl1, Cl5 and Cl10": "1 Pb at 2.40 to 2.47 Å", "Cl2 and Cl7": "1 Cl at 2.24 to 2.33 Å and 1 Th at 2.78 to 2.88 Å", "Cl3, Cl6 and Cl9": "1 Cl at 2.00 to 2.05 Å", "Cl4": "2 Cl at 2.24 and 2.33 Å (176° apart) and 1 Th at 3.15 Å", "Cl8": "1 Cl at 2.05 Å and 1 Th at 2.98 Å", "Cl11 and Cl12": "1 Th at 2.59 to 2.62 Å", "Cl13 and Cl14": "1 Th at 2.72 to 3.00 Å and 1 Pb at 2.54 to 2.78 Å"}, "lowest_mixture_of_other_formulas": [{"formula": "Cl2", "space_group": "Cmce", "share_of_atoms": 0.5, "formation_energy_eV_per_atom": -0.207, "structure_is_from": "the Materials Project"}, {"formula": "ThCl4", "space_group": "I4_1/a", "share_of_atoms": 0.312, "formation_energy_eV_per_atom": -2.589, "structure_is_from": "the Materials Project"}, {"formula": "PbCl2", "space_group": "Pnma", "share_of_atoms": 0.188, "formation_energy_eV_per_atom": -1.464, "structure_is_from": "the Materials Project"}], "energy_above_that_mixture_meV_per_atom": 108}, "structure": {"cell": {"a": 7.11, "b": 7.781, "c": 10.213, "alpha": 101.77, "beta": 90.46, "gamma": 121.82}, "sites": [["Pb", "1a", 0, 0, 0], ["Th", "1a", 0.725, 0.8265, 0.364], ["Cl", "1a", -0.0374, 0.7982, 0.7703], ["Cl", "1a", 0.189, 0.0174, 0.4626], ["Cl", "1a", 0.2475, 0.6816, 0.6444], ["Cl", "1a", 0.2821, 0.8208, 0.3215], ["Cl", "1a", 0.3832, 0.1588, 0.0905], ["Cl", "1a", 0.3548, 0.3825, 0.8255], ["Cl", "1a", 0.3591, 0.6133, 0.162], ["Cl", "1a", 0.4154, 0.566, 0.5364], ["Cl", "1a", 0.5454, 0.2755, 0.7564], ["Cl", "1a", 0.8067, 0.1489, 0.9267], ["Cl", "1a", 0.7985, 0.1113, 0.5767], ["Cl", "1a", 0.7207, 0.4963, 0.3912], ["Cl", "1a", 0.914, 0.1547, 0.2466], ["Cl", "1a", 0.8429, 0.6852, 0.1002]], "relaxed_in": "r²SCAN+rVV10", "before_relaxation": {"source": "a calculated one from the Alexandria database", "space_group": "P1", "cell": {"a": 7.273, "b": 8.901, "c": 11.453, "alpha": 108.1, "beta": 91.36, "gamma": 112.15}, "sites": [["Pb", "1a", 0, 0, 0], ["Th", "1a", 0.7315, 0.8878, 0.3304], ["Cl", "1a", 0.1196, 0.8424, 0.8258], ["Cl", "1a", 0.1568, 0.0367, 0.4283], ["Cl", "1a", 0.2816, 0.6987, 0.561], ["Cl", "1a", 0.2857, 0.8681, 0.2944], ["Cl", "1a", 0.3056, 0.2275, 0.1296], ["Cl", "1a", 0.3497, 0.3906, 0.828], ["Cl", "1a", 0.3933, 0.6851, 0.1468], ["Cl", "1a", 0.4856, 0.6379, 0.4568], ["Cl", "1a", 0.5247, 0.2839, 0.7347], ["Cl", "1a", 0.7562, 0.0662, 0.9035], ["Cl", "1a", 0.7596, 0.1005, 0.5505], ["Cl", "1a", 0.7722, 0.5978, 0.3162], ["Cl", "1a", 0.8188, 0.1341, 0.2312], ["Cl", "1a", 0.8691, 0.7559, 0.0856]]}}, "notes_on_the_results": {"notes": ["DFT reaches this structure both by itself and after a learned potential has taken the relaxation's first steps. No distortion of lower symmetry was looked for, except any that an order of spins or orbitals brings, so the crystal may be unstable against one.", "The crystal's relaxation moved far from the starting structure.", "Through its 5 Cl, Pb shares an edge with 1 Th. Through its 8 Cl, Th shares an edge with 1 Pb.", "The strongest bonds, judged by their lengths, form chains and separate Cl₂ groups, and the shortest contact between those is Cl–Cl at 2.84 Å. That joins two of one kind of part, and not parts of different kinds.", "No moments survive from a start with parallel spins.", "The band gap is indirect, from a point near k = (0.13, 0.31, 0) to a point near k = (−0.12, 0.1, 0.13). The least direct gap lies at Γ. Here k is in the reciprocal axes of the conventional cell."]}, "run_times": {"relaxation_and_ground_state": ["The learned potential PET-MAD, first guess at the structure, which DFT may not use (16 atoms): 20 s on 4 vCPUs (Intel Xeon).", "Our DFT code, r²SCAN+rVV10 single point, 2 runs (16 atoms, spin-polarised): 13 s (24 k-points) and 16 s (18 k-points) on 16 vCPUs (Intel Xeon).", "Our DFT code, r²SCAN+rVV10 single point (16 atoms, 18 k-points): 35 s on 4 vCPUs (Intel Xeon).", "Our DFT code, r²SCAN+rVV10 relaxation, 5 runs (16 atoms): from 12 s (24 k-points, 2 steps) to 66 s (24 k-points, 15 steps) on 16 vCPUs (Intel Xeon), summing to 2.5 min.", "Our DFT code, r²SCAN+rVV10 single point with band energies, 3 runs (16 atoms, 24 k-points): from 9 s (bands at 15 k-points) to 23 s (bands at 88 k-points) on 16 vCPUs (Intel Xeon), summing to 49 s.", "Our DFT code, r²SCAN+rVV10+SOC single point with band energies (16 atoms, 18 k-points, bands at 14 k-points): 44 s on 16 vCPUs (Intel Xeon).", "Together these used 76 vCPU-minutes."]}}